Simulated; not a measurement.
{"formula": "CdAlAsSe", "space_group": "R3m", "property": "dielectric response", "method": {"name": "r²SCAN perturbation theory for the field, and r²SCAN+rVV10 finite displacements for the vibrations, at 0 K", "program": "dft", "known_error": "In our tests against measurements, in r²SCAN, electronic permittivities of main-group and closed-shell compounds were typically 4% too high (65 crystals), and static ones under 20 were 4% off (85, mostly measured at room temperature)."}, "notes": ["The indices and the reflectance, at normal incidence, hold well below the gap and above the vibrations, and the polarisability is by Clausius and Mossotti's relation. A single permittivity is a mean over directions, and the single index and the reflectance follow from the mean electronic permittivity. The principal indices are listed lowest first, and the birefringence is their spread.", "Tensors have x along a and y in the plane of a and b, and a Born tensor is that of the atom at its site's listed position, with a row for each direction of the field.", "The listed frequencies are harmonic, at Γ and transverse, with each degenerate set given once. Stability away from Γ wasn't calculated.", "The static permittivity is for a cell that keeps its shape, so it leaves out any part from a piezoelectric strain.", "The remaining notes are on the crystal's structure and ground state.", "The gap in r²SCAN+rVV10 is typically 20 to 30% too narrow, by our tests."], "structure": {"cell": {"a": 4.104, "c": 20.662}, "sites": [["Cd", "3a", 0, 0, 0], ["Al", "3a", 0, 0, 0.4935], ["As", "3a", 0, 0, 0.1254], ["Se", "3a", 0, 0, 0.6106]], "relaxed_in": "r²SCAN+rVV10", "starting_structure": "a calculated one, made by putting other elements into a structure from the Materials Project or the Crystallography Open Database and relaxing it with the learned potential PET-OMat"}, "values": {"static_permittivity": 10.2, "electronic_permittivity": 7.42, "ionic_permittivity": 2.76, "refractive_index": 2.72, "principal_refractive_indices": [2.698, 2.698, 2.775], "birefringence": 0.078, "reflectance_below_the_gap": 0.214, "electronic_polarisability_Å3_per_formula_unit": 16.3, "static_permittivity_tensor": [[10.0, 0, 0], [0, 10.0, 0], [0, 0, 10.5]], "electronic_permittivity_tensor": [[7.28, 0, 0], [0, 7.28, 0], [0, 0, 7.7]], "born_charges_e": [{"site": "Cd", "mean": 2.09, "tensor": [[2.0, 0, 0], [0, 2.0, 0], [0, 0, 2.28]]}, {"site": "Al", "mean": 2.34, "tensor": [[2.32, 0, 0], [0, 2.32, 0], [0, 0, 2.39]]}, {"site": "As", "mean": -2.09, "tensor": [[-2.34, 0, 0], [0, -2.34, 0], [0, 0, -1.6]]}, {"site": "Se", "mean": -2.34, "tensor": [[-1.97, 0, 0], [0, -1.97, 0], [0, 0, -3.07]]}], "infrared_active_frequencies_cm-1": [50, 169, 171, 212, 345, 347], "permittivity_that_each_adds": [0.19, 0.88, 0.44, 0.06, 0.76, 0.43], "other_optical_frequencies_cm-1": [], "highest_polar_longitudinal_frequency_cm-1": 377}, "ground_state": {"method": "r²SCAN+rVV10", "program": "dft", "energy_above_hull_meV_per_atom": 11, "magnetic_order": "none"}, "notes_on_the_results": {"notes": ["Of the 2.76 that the ions add to the mean permittivity, 0.88 comes from the vibration at 169 cm⁻¹ (kinetic energy 64% Se and 35% Cd), 0.76 from that at 345 cm⁻¹ (74% Al and 26% As) and 0.44 from that at 171 cm⁻¹ (49% Se and 46% Cd). The lowest vibration that adds 0.1 or more is at 50 cm⁻¹ (48% As, 27% Cd and 17% Al), and adds 0.19. The polar vibrations' mean frequency, weighted by what each adds and taken over inverse squares, is 145 cm⁻¹.", "The lowest optical vibration's kinetic energy is 48% As, 27% Cd and 17% Al, and the highest one's 86% Al and 12% Se."]}, "run_times": {"this_property": ["r²SCAN+rVV10 finite-difference Γ-point phonons with their ground state (4 atoms, 196 k-points): 49 s on 16 vCPUs (AMD EPYC).", "r²SCAN DFPT permittivity and Born charges with their ground state (4 atoms, 196 k-points, 1,536-point k-mesh for the field's response in a reduced basis): 2.9 min on 16 vCPUs (AMD EPYC).", "Together these used 59 vCPU-minutes."]}}